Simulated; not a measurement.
{"formula": "Pd2Cu5Si", "space_group": "Pbam", "property": "relaxed structure and formation energy", "method": {"name": "r²SCAN", "program": "dft", "known_error": "On alloys and other crystals with few anions or none in our tests, it missed measured formation enthalpies by 0.05 eV per atom and volumes by 1.5% on average. Its competing phases and elements may have used any of our builds. Put on one zero, their energies agreed within 0.13 meV per atom in nine of ten, but about one magnetic run in fifty ended in another state."}, "notes": ["A learned potential took the relaxation's first steps, and DFT finished it. No distortion of lower symmetry was looked for, except any that an order of spins or orbitals brings, so the crystal may be unstable against one.", "The hull is built from a list of measured and predicted phases of these elements, in the same method. Most of those were relaxed by a learned potential and then loosely by DFT, which in a few left the potential's cell as it was.", "In our tests the cohesive energies of 22 transition metals missed by 0.4 eV per atom on average, and a compound carries its elements' errors in proportion.", "The states at the Fermi level are averaged over about 0.1 eV.", "A label such as Cu1 counts that element's sites, in the structure's order.", "The formation energy is relative to fcc Pd (ferromagnetic in r²SCAN, unlike the real metal; the moments lower that metal by about 10 meV per Pd atom), fcc Cu and diamond Si.", "Our list of phases has no other structure of this formula, so none was compared."], "structure": {"cell": {"a": 5.185, "b": 10.301, "c": 3.732}, "sites": [["Pd", "4g", 0.1982, 0.3899, 0], ["Cu", "2b", 0, 0, 0.5], ["Cu", "4g", 0.1965, 0.1369, 0], ["Cu", "4h", 0.0538, 0.7475, 0.5], ["Si", "2d", 0, 0.5, 0.5]], "relaxed_in": "r²SCAN", "before_relaxation": {"source": "a calculated one from the Alexandria database", "space_group": "Pbam", "cell": {"a": 5.258, "b": 10.471, "c": 3.761}, "sites": [["Pd", "4g", 0.1974, 0.3914, 0], ["Cu", "2b", 0, 0, 0.5], ["Cu", "4g", 0.1955, 0.1385, 0], ["Cu", "4h", 0.0536, 0.7473, 0.5], ["Si", "2d", 0, 0.5, 0.5]]}}, "values": {"formation_energy_eV_per_atom": -0.198, "energy_above_hull_meV_per_atom": 58, "cohesive_energy_eV_per_atom": 4.24, "band_gap_eV": 0.0, "states_at_fermi_level_per_eV_per_atom": 0.3, "unenhanced_sommerfeld_coefficient_mJ_per_K2_per_mol_of_atoms": 0.7, "density_g_per_cm3": 9.31, "volume_Å3_per_atom": 12.46, "magnetic_order": "none", "dimensions_of_bonding": 3, "is_polar": false, "nearest_neighbours_Å": {"Pd–Si": 2.41, "Cu–Cu": 2.54}, "neighbours": {"Pd": "2 Si at 2.41 Å, 10 Cu at 2.60 to 2.70 Å and 1 Pd at 3.06 Å", "Cu1": "6 Cu (4 at 2.55 and 2 at 2.62 Å), 2 Si at 2.59 Å and 4 Pd at 2.69 Å [cuboctahedron]", "Cu2": "6 Cu (2 at 2.54, 2 at 2.55 and 2 at 2.57 Å), 4 Pd (2 at 2.60, 1 at 2.61 and 1 at 2.62 Å) and 2 Si at 2.82 Å [cuboctahedron]", "Cu3": "7 Cu at 2.54 to 2.62 Å, 1 Si at 2.57 Å and 4 Pd (2 at 2.68 and 2 at 2.70 Å) [cuboctahedron]", "Si": "4 Pd at 2.41 Å and 8 Cu (2 at 2.57, 2 at 2.59 and 4 at 2.82 Å) [cuboctahedron]"}, "shortest_distances_of_other_pairs_Å": {"Si–Si": 3.73}, "lowest_mixture_of_other_formulas": [{"formula": "Cu", "share_of_atoms": 0.625}, {"formula": "Pd2Si", "space_group": "P-62m", "share_of_atoms": 0.375, "formation_energy_eV_per_atom": -0.683, "structure_is_from": "the Materials Project"}], "energy_above_that_mixture_meV_per_atom": 58}, "notes_on_the_results": {"notes": ["No lower state came from starting with parallel spins."]}, "run_times": {"relaxation_and_ground_state": ["The learned potential PET-MAD, first guess at the structure, which DFT may not use (16 atoms): 13 s on 4 vCPUs (AMD EPYC).", "r²SCAN single point, 2 runs (16 atoms): 12 s (180 k-points, light settings) and 13 s (48 k-points, spin-polarised) on 4 vCPUs (AMD EPYC).", "r²SCAN single point, 3 runs (16 atoms): from 11 s (180 k-points, spin-polarised, light settings) to 21 s (440 k-points) on 16 vCPUs (Intel Xeon), summing to 43 s.", "r²SCAN relaxation (16 atoms, 180 k-points, 6 steps): 27 s on 16 vCPUs (Intel Xeon).", "r²SCAN single point with band energies (16 atoms, 216 k-points, bands at 225 k-points): 24 s on 16 vCPUs (Intel Xeon).", "Together these used 28 vCPU-minutes."]}}